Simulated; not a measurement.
{"subject": "Diffusion of one Ni adatom on two layers of pseudomorphic Ni on Cu(111)", "series": ["Adatoms on two layers of pseudomorphic Ni on Cu(111), in which the adatom changes", "Ni adatoms on Cu(111), with a pseudomorphic cap beneath them, in which the cap changes"], "substrate": "The cell has Cu₄₈Ni₃₂ and one adatom, in 10.08 × 10.08 Å at 60°, and is 23.7 Å high. It was cut from the fcc crystal (a = 3.564 Å in PBEsol), with close-packed rows along x, and its lowest 32 atoms are held. The added element's arrangement is a chosen model, begun on the sites that continue the metal's own stacking, and wasn't compared with others, such as mixed, clustered or misfitted ones. In PBEsol the slab's moments of over 0.3 μB are all parallel. The clean slab was relaxed in each semilocal method, also from one random shake, which found nothing lower by over 0.02 eV. No other reconstruction was tried, whatever the real face does.", "method": {"PBEsol": "Plane-wave PAW in the DFT code, with a cutoff of 420 eV (the middle of a smooth one), 3 × 3 k-points centred on Γ, Gaussian smearing of 0.15 eV extrapolated to zero, and a dipole correction. Spin is collinear, with a free moment. Each site and saddle is converged to 0.03 eV/Å on DFT's own forces, and each saddle's DFT curvature along its path is negative or nearly zero, unless a doubt says otherwise. Forces had an SCF tolerance of 1e-6 eV an atom, which is looser than the default. Each energy had the default, and the program's search for lower electronic states. In a magnetic slab that search keeps the order of the slab's moments.", "r²SCAN+rVV10": "Converged in the same way at its own lattice constant (-0.1%), with a cutoff of 510 eV. Its points began at PBEsol's, and it had no search of its own for other sites or paths.", "RPBE": "Converged in the same way at its own lattice constant (+3.1%), with a cutoff of 420 eV. Its points began at PBEsol's, and it had no search of its own for other sites or paths.", "search": "The learned potential PET-OMat-S v1.0.0, corrected to this case's 9 PBEsol points, proposed the structures. From 6 unlike places it found 2 sites and traced 1 path between sites, and 4 exchanges with one surface atom, of which DFT followed the lowest if it came within about 0.6 eV of the hops. Every energy here is DFT's, but which sites a saddle joins, and the stability of each point in other directions, rest on that corrected potential. An exchange that DFT didn't follow can still end far below the adatom's lowest site.", "left_out": "The energies have no zero-point or thermal part, and no spin–orbit coupling. The cell is neutral, and the surface has no defects but those named."}, "known_errors": ["No measurement on a strained, capped, alloyed or partly covered metal was compared. Against 87 measured barriers on flat faces, mostly of metals, r²SCAN+rVV10's median error is 26% (0.08 eV), more often too high than too low, which misses our mark of 20%. Between cases that share an adatom or a substrate and differ by over 0.1 eV, it has the right order in 169 of 186 pairs, with a mean error of 47% of the mean difference. The measurements have errors too, and those of different laboratories sometimes differ severalfold. On the 67 that all three have, the median errors are 25% in r²SCAN+rVV10, 26% in PBEsol and 19% in RPBE.", "Against 26 measured adsorption energies of metal atoms, nearly all on metals, r²SCAN+rVV10's median error is 26% (0.53 eV; always guessing the measured median gives 15%), and it binds too strongly in 21. That misses our mark of 10%.", "A harder search from other starts, begun on another potential, was made for 24 random cases of this sort. It changed none of 31 barriers by over 0.03 eV, and 2 more had a value in only one of the searches. Rearranged structures are only met by chance, and it met one over 0.1 eV below the usual search's lowest in 1 of those cases. In one its lowest site was 1.6 eV (20%) higher.", "In 15 random cases on flat metals, two more layers with a finer k-mesh and more vacuum changed barriers by a mean of 0.01 eV (2% of their mean size) and at most 0.03 eV, and adsorption energies by a mean of 0.04 eV (1% or less of their mean size) and at most 0.14 eV. In 1 case the larger cell gave no barrier. In one more the two cells' lowest sites were unlike structures, 2.8 eV apart.", "In 11 random cases on flat metals, a wider cell changed barriers by a mean of 0.01 eV (3% of their mean size) and at most 0.07 eV, and adsorption energies by a mean of 0.04 eV (1% of their mean size) and at most 0.11 eV. In one more the two cells' lowest sites were unlike structures, 1.1 eV apart."], "meanings": "An adsorption energy is from the clean slab and the free atom, and is negative where the atom binds. A barrier for hopping is the highest saddle on the lowest route that was found from the adatom's lowest site to a copy of it, less that site's energy. A structure counts as rearranged, and not as a site, if an atom of the slab has left its place, or if the adatom lies over 2 Å below where it would touch the slab from above (by covalent radii).", "energies_eV": {"barrier for hopping, in the easiest direction": {"PBEsol": 0.081, "r²SCAN+rVV10": 0.087, "RPBE": 0.086}, "adsorption energy": {"PBEsol": -4.27, "r²SCAN+rVV10": -3.552, "RPBE": -3.177}}, "agreement_between_methods": ["The barrier for hopping spans 0.006 eV among these 3 methods, or 7% of their mean size.", "The adsorption energy spans 1.093 eV among these 3 methods, or 30% of their mean size.", "They agree on the sign of each energy that more than one of them gives."], "rates_per_second": {"about": "At 25, 100, 250 and 400 °C, for crossing one copy of that saddle from the site that its barrier counts from, by transition-state theory with no tunnelling or recrossing. Every method takes PBEsol's prefactors, which treat the adatom alone, on a held slab, as a quantum harmonic oscillator. The prefactors haven't been checked against measurements, and an error of 0.1 eV in a barrier changes a rate 49-fold at 25 °C and 5.6-fold at 400 °C.", "hopping, in the easiest direction": {"prefactor": "2.7e12, 2.7e12, 2.7e12, 2.7e12 (from vibrations of 3.6, 3.6 and 6.6 THz at the site, and 4.7 and 6.7 THz across the saddle)", "note": "The barrier is under 3 kT from 100 °C in PBEsol, r²SCAN+rVV10 and RPBE. The motion is then no longer by separate hops, and the rate is only a scale.", "PBEsol": "1.2e11, 2.2e11, 4.5e11, 6.7e11", "r²SCAN+rVV10": "9.2e10, 1.8e11, 3.9e11, 6.0e11", "RPBE": "9.6e10, 1.9e11, 4.0e11, 6.2e11", "fastest_over_slowest": "1.3, 1.2, 1.1, 1.1"}}, "routes_in_PBEsol": {"barrier for hopping, in the easiest direction": "Routes of this height span the whole plane. On the corrected potential one of them has 2 moves, of 1.5 and 1.5 Å, and advances by (1.3, -2.2) Å."}, "sites_and_saddles_in_PBEsol": {"lowest site": {"place": "an hcp hollow (above an atom of the second layer)", "nearest_neighbours_A": "3 Ni at 2.25", "height_over_the_clean_slab's_outermost_atom_A": 1.65, "most_displaced_atom_of_the_slab": "Ni, by 0.07 Å", "adatom's_Bader_charge_e": 0.07, "adatom's_Hirshfeld_moment_muB_along_the_top_layer's": 0.89, "change_in_the_work_function_eV": -0.38, "atoms_around_the_adatom_A": "Ni 0.00 0.00 0.00; Ni -1.32 0.76 -1.65; Ni 0.00 -1.53 -1.65; Ni 1.32 0.76 -1.65; Ni 0.00 2.90 -1.64; Ni 2.51 -1.45 -1.64; Ni -2.51 -1.45 -1.64; Ni 0.00 0.00 -3.57"}, "saddle of the hop": {"energy_over_the_lowest_site_eV": 0.081, "place": "a bridge", "nearest_neighbours_A": "2 Ni at 2.20, 1 Ni at 2.58, 1 Ni at 2.64", "height_over_the_clean_slab's_outermost_atom_A": 1.64, "most_displaced_atom_of_the_slab": "Ni, by 0.15 Å", "adatom's_Bader_charge_e": 0.06, "adatom's_Hirshfeld_moment_muB_along_the_top_layer's": 0.85, "change_in_the_work_function_eV": -0.37, "adatom's_rough_share_of_the_motion_along_the_path": 0.95, "atoms_around_the_adatom_A": "Ni 0.00 0.00 0.00; Ni -0.73 -1.20 -1.69; Ni 0.67 1.23 -1.69; Ni 1.77 -1.02 -1.57; Ni -1.84 1.06 -1.56; Ni -0.65 0.37 -3.57; Ni 0.60 -3.28 -1.63; Ni 3.14 1.12 -1.63; Ni -3.20 -1.09 -1.63; Ni -0.66 3.31 -1.63; Ni 0.60 -1.81 -3.58; Ni 1.87 0.38 -3.58; Ni 1.87 3.33 -1.65; Ni -1.95 -3.28 -1.65"}, "other site 1": {"energy_over_the_lowest_site_eV": 0.012, "place": "an fcc hollow (above no atom of the second layer)", "nearest_neighbours_A": "1 Ni at 2.25, 2 Ni at 2.26", "height_over_the_clean_slab's_outermost_atom_A": 1.67, "most_displaced_atom_of_the_slab": "Ni, by 0.06 Å", "adatom's_Bader_charge_e": 0.07, "adatom's_Hirshfeld_moment_muB_along_the_top_layer's": 0.85, "change_in_the_work_function_eV": -0.39, "atoms_around_the_adatom_A": "Ni 0.00 0.00 0.00; Ni 0.00 1.51 -1.67; Ni -1.31 -0.76 -1.67; Ni 1.31 -0.76 -1.67; Ni -2.51 1.45 -1.66; Ni 0.00 -2.90 -1.66; Ni 2.51 1.45 -1.66; Ni 1.26 0.73 -3.61; Ni -1.26 0.73 -3.61; Ni 0.00 -1.45 -3.61"}}, "clean_surface": {"work_function_eV": {"PBEsol": 5.16, "r²SCAN+rVV10": 4.86, "RPBE": 4.74}, "top_layer's_d_band_centre_from_the_Fermi_level_eV": {"PBEsol": {"Ni": -1.44}}, "largest_Hirshfeld_moment_of_an_atom_muB": {"PBEsol": 0.65, "r²SCAN+rVV10": 0.86, "RPBE": 0.72}}, "free_atom": {"moment_muB": {"PBEsol": 2.0, "r²SCAN+rVV10": 2.0, "RPBE": 2.0}}, "run_times": ["r²SCAN+rVV10 relaxation of a bulk metal in the DFT code (1 atoms): 8 s on 8 vCPUs (AMD EPYC).", "r²SCAN+rVV10 relaxation of a clean slab (80 atoms): 562 s on 16 vCPUs (AMD EPYC).", "PBEsol relaxation of a bulk metal in the DFT code (1 atoms): 7 s on 8 vCPUs (AMD EPYC).", "PBEsol relaxation of a clean slab, 2 runs (80 atoms): 41 to 238 s each on 16 vCPUs (AMD EPYC).", "search for sites and paths on the learned potential PET-OMat-S v1.0.0 (81 atoms): 124 s on 8 vCPUs (AMD EPYC).", "PBEsol single points that steer the search in the DFT code, 3 runs (81 atoms): 128 to 550 s each on 16 vCPUs (AMD EPYC, Intel Xeon).", "search for sites and paths on the learned potential PET-OMat-S v1.0.0, corrected to the DFT points so far, 2 runs (81 atoms): 97 to 161 s each on 8 vCPUs (AMD EPYC).", "PBEsol points that settle a minimum, and its search for lower states, in the DFT code, 2 runs (81 atoms): 331 to 537 s each on 16 vCPUs (AMD EPYC 9755, Intel Xeon).", "PBEsol points that settle a saddle, and its search for lower states, in the DFT code (81 atoms): 734 s on 16 vCPUs (Intel Xeon).", "PBEsol single point of a clean slab, with the search for lower states, in the DFT code (80 atoms): 325 s on 16 vCPUs (AMD EPYC).", "PBEsol states of a free atom in the DFT code (1 atoms): 58 s on 8 vCPUs (AMD EPYC).", "PBEsol single points for the adatom's vibrations in the DFT code, 2 runs (81 atoms): 764 to 858 s each on 16 vCPUs (Intel Xeon).", "r²SCAN+rVV10 single point of a clean slab, with the search for lower states, in the DFT code (80 atoms): 905 s on 16 vCPUs (AMD EPYC).", "r²SCAN+rVV10 states of a free atom in the DFT code (1 atoms): 150 s on 8 vCPUs (AMD EPYC).", "r²SCAN+rVV10 points that settle a minimum, and its search for lower states, in the DFT code, 2 runs (81 atoms): 1,855 to 2,467 s each on 16 vCPUs (AMD EPYC 9755, Intel Xeon).", "r²SCAN+rVV10 points that settle a saddle, and its search for lower states, in the DFT code (81 atoms): 3,497 s on 16 vCPUs (Intel Xeon).", "RPBE relaxation of a bulk metal in the DFT code (1 atoms): 6 s on 8 vCPUs (AMD EPYC).", "RPBE relaxation of a clean slab, 2 runs (80 atoms): 49 to 241 s each on 16 vCPUs (AMD EPYC).", "RPBE single point of a clean slab, with the search for lower states, in the DFT code (80 atoms): 284 s on 16 vCPUs (AMD EPYC).", "RPBE states of a free atom in the DFT code (1 atoms): 18 s on 8 vCPUs (AMD EPYC).", "RPBE points that settle a minimum, and its search for lower states, in the DFT code, 2 runs (81 atoms): 906 to 1,074 s each on 16 vCPUs (Intel Xeon, Intel Xeon Platinum 8488C).", "RPBE points that settle a saddle, and its search for lower states, in the DFT code (81 atoms): 799 s on 16 vCPUs (Intel Xeon 6975P-C)."]}